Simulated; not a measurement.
{"formula": "MgSnO3", "space_group": "R-3", "property": "effective masses", "method": {"name": "r²SCAN without spin–orbit coupling or phonons, as the bare bands' conductivity masses, averaged over each edge's carriers at 300 K", "program": "The DFT code and BoltzTraP2 26.3.1", "known_error": "In our tests against HSE06 with spin–orbit coupling, r²SCAN's mean masses were 8% off for the electrons of 12 semiconductors and 13% off for the holes of nine, which were mostly too light."}, "notes": ["A carrier's mass is the harmonic mean over directions.", "The distance to the next band is the least at one k-point, among the states within 0.1 eV of the edge.", "Coordinates of k are in the reciprocal axes of the conventional cell.", "The remaining notes are on the crystal's structure and ground state.", "The gap in r²SCAN is typically 20 to 30% too narrow, by our tests."], "values": {"electron_mass_mₑ": 0.33, "electron_masses_by_direction_mₑ": {"in the ab plane": 0.32, "along c": 0.34}, "electron_density_of_states_mass_mₑ": 0.32, "effective_density_of_conduction_states_at_300_K_per_cm3": 4.6e+18, "conduction_bottom_at": "Γ", "distance_to_the_next_conduction_band_eV": 3.2, "hole_mass_mₑ": 2.7, "hole_masses_by_direction_mₑ": {"in the ab plane": 2.5, "along c": 3.3}, "hole_density_of_states_mass_mₑ": 9.0, "effective_density_of_valence_states_at_300_K_per_cm3": 6.8e+20, "valence_top_at": "near k = (0.37, −0.16, 0.19)", "distance_to_the_next_valence_band_eV": 0.0}, "structure": {"cell": {"a": 5.265, "c": 14.102}, "sites": [["Mg", "6c", 0, 0, 0.1435], ["Sn", "6c", 0, 0, 0.3523], ["O", "18f", 0.0056, 0.3031, 0.2512]], "relaxed_in": "r²SCAN", "starting_structure": "a calculated one from the Materials Project"}, "ground_state": {"method": "r²SCAN", "program": "dft", "energy_above_hull_meV_per_atom": 9, "magnetic_order": "none"}, "run_times": {"this_property": ["r²SCAN single point with band energies, 2 runs (10 atoms, 98 k-points): 5 s (bands at 1 k-point) and 7 s (bands at 78 k-points) on 4 vCPUs (AMD EPYC).", "r²SCAN single point with band energies, 4 runs (10 atoms, 98 k-points): from 5 s (bands at 320 k-points) to 9 s (bands at 287 k-points) on 16 vCPUs (AMD EPYC), summing to 27 s.", "BoltzTraP2, band interpolation and Boltzmann transport (10 atoms, 6 bands, 593 irreducible k-points): 13 s on 4 vCPUs (AMD EPYC).", "Together these used 8.9 vCPU-minutes."]}}